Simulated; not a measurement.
{"formula": "As4Se2S3", "space_group": "C2/c", "property": "one free layer's structure and bands, and the energy to peel it off the crystal", "method": {"name": "r²SCAN+rVV10, with HSE06 for the gap that is marked so", "program": "dft", "known_error": "In our tests its exfoliation energies lay within the wide scatter of measurements for three crystals and 35% under the one measurement for a fourth, the gaps of 11 monolayers were on average a fifth narrower than tunnelling spectra give on a substrate (which itself narrows them), and the ionisation energies of three dichalcogenides were within 0.15 eV of the usual values on a substrate, so that with the narrow gaps their affinities came out 0.4 to 0.6 eV too large, while wide-gap BN's ionisation energy was 1.5 eV too small. Those tests were all without HSE06."}, "notes": ["Here k is in the reciprocal vectors of the layer's cell.", "The layer's values leave out spin–orbit coupling.", "The shortest contact between the crystal's layers is Se–Se.", "The layer was relaxed with about 14 Å of vacuum between its images, keeping its symmetry, and wasn't tested for distortions or unstable vibrations. Its cell is converged to about 0.3% by its stress, with any steps made between relaxations in fixed cells.", "The space group and the ground state are the bulk crystal's, as are the sizes of the errors in the later notes, though their warnings about the method hold for the layer too."], "caution": "Some of these results are doubtful; see the notes after them.", "structure": {"free_layer": {"layer_group_in_its_standard_setting": "p112/a", "cell": {"a": 8.805, "b": 9.975, "gamma": 113.37}, "columns": ["element", "x", "y", "height_Å"], "atoms": [["As", 0.1285, 0.0996, -1.075], ["As", 0.3715, 0.9004, -1.075], ["As", 0.5134, 0.3875, -0.461], ["As", 0.9866, 0.6125, -0.461], ["As", 0.0134, 0.3875, 0.461], ["As", 0.4866, 0.6125, 0.461], ["As", 0.6285, 0.0996, 1.075], ["As", 0.8715, 0.9004, 1.075], ["Se", 0.0927, 0.3233, -1.641], ["Se", 0.4073, 0.6767, -1.641], ["Se", 0.5927, 0.3233, 1.641], ["Se", 0.9073, 0.6767, 1.641], ["S", 0.75, 0.5, -1.637], ["S", 0.6184, 0.1029, -1.166], ["S", 0.8816, 0.8971, -1.166], ["S", 0.1184, 0.1029, 1.166], ["S", 0.3816, 0.8971, 1.166], ["S", 0.25, 0.5, 1.637]], "relaxed_in": "r²SCAN+rVV10"}, "bulk_crystal": {"cell": {"a": 9.996, "b": 11.161, "c": 8.758, "beta": 109.2}, "sites": [["As", "8f", 0.1029, 0.0693, 0.1504], ["As", "8f", 0.1064, 0.4435, 0.4834], ["Se", "8f", 0.1782, 0.3725, 0.9019], ["S", "4e", 0, 0.3389, 0.25], ["S", "8f", 0.0788, 0.1266, 0.5742]], "relaxed_in": "r²SCAN+rVV10", "starting_structure": "a calculated one from the Alexandria database"}}, "values": {"exfoliation_energy_meV_per_Å2": 18.8, "exfoliation_energy_meV_per_atom": 86, "layer_band_gap_eV": 1.11, "layer_gap_is_direct": null, "layer_least_direct_gap_eV": 1.12, "layer_least_direct_gap_at": "k = (0, 0.5)", "layer_band_gap_hse06_eV": 1.62, "layer_ionisation_energy_eV": 5.01, "layer_electron_affinity_eV": 3.91, "layer_magnetic_order": "none", "layer_thickness_between_outermost_nuclei_Å": 3.28, "layer_strain_when_freed_percent": {"least": -5.1, "greatest": 2.7}, "layer_spacing_in_the_crystal_Å": 5.58, "shortest_contact_between_layers_Å": 3.3}, "ground_state": {"method": "r²SCAN+rVV10", "program": "dft", "energy_above_hull_meV_per_atom": 93, "magnetic_order": "none"}, "notes_on_the_results": {"notes": ["The layer's gap comes out indirect, with its valence top at Γ and its conduction bottom at k = (0, 0.5), but by under 0.1 eV, too little for the method to settle.", "In HSE06, by the DFT code, at the same positions and without spin–orbit coupling, the layer's gap is 1.62 eV, direct or nearly so. The crystal's gap in HSE06 is 1.37 eV.", "The remaining notes are on the crystal's structure and ground state.", "At its size, the gap in r²SCAN+rVV10 is typically 20 to 40% too narrow, by our tests, and can be under half the real one."]}, "run_times": {"this_property": ["r²SCAN+rVV10 single point, 11 runs (18 atoms): from 13 s to 20 s (both of those: 112 k-points) on 16 vCPUs (AMD EPYC), summing to 3.1 min.", "r²SCAN+rVV10 single point (18 atoms, 9 k-points, cell with vacuum): 35 s on 4 vCPUs (AMD EPYC).", "r²SCAN+rVV10 relaxation in a fixed cell, 8 runs (18 atoms, 16 k-points, cell with vacuum): from 23 s (6 steps) to 45 s (9 steps) on 16 vCPUs (AMD EPYC), summing to 4.3 min.", "r²SCAN+rVV10 single point with band energies, 3 runs (18 atoms, 9 k-points, cell with vacuum): from 19 s (bands at 17 k-points) to 27 s (bands at 28 k-points) on 16 vCPUs (AMD EPYC), summing to 70 s.", "HSE06 single point with band energies, 2 runs (18 atoms): 47 s (4 k-points, bands at 4 k-points, cell with vacuum) and 54 s (45 k-points, bands at 7 k-points) on 32 vCPUs (AMD EPYC).", "Together these used 3.2 vCPU-hours."]}}